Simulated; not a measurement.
{"formula": "ZrFeRhAl", "space_group": "F-43m", "property": "Bader charges", "method": {"name": "r²SCAN, with Bader's analysis of the density", "program": "our DFT code", "known_error": "In our tests on over 100 crystals, our DFT code's and VASP's mean charges of an element differed by 0.01 e in the median, and by about 0.3 e at most, in perchlorates, where our DFT code's match a calculation with all the electrons."}, "notes": ["A Bader charge is not an oxidation state: in a salt it's usually smaller, and in an alloy it also counts how the atoms share the space.", "Our own script averages the atoms' charges, and gives any maximum of the density on a bond between two like atoms of a non-metal or metalloid to those atoms.", "The remaining notes are on the crystal's structure and ground state.", "r²SCAN puts the magnetic metals Cr, Fe and Co too low in energy beside many of their compounds, so one that has been made can seem unstable, most of all where that element is among its competing phases.", "r²SCAN can choose the wrong magnetic order, or give one to a crystal that really has none."], "caution": "The crystal's structure or ground state is in some doubt; see the notes after the results.", "values": {"mean_charges_e": {"Zr": 1.55, "Fe": -0.85, "Rh": -2.1, "Al": 1.4}, "mean_basin_volumes_Å3": {"Zr": 12.3, "Fe": 15.9, "Rh": 22.5, "Al": 8.3}}, "structure": {"cell": {"a": 6.178}, "sites": [["Zr", "4a", 0, 0, 0], ["Fe", "4c", 0.25, 0.25, 0.25], ["Rh", "4d", 0.75, 0.75, 0.75], ["Al", "4b", 0.5, 0.5, 0.5]], "relaxed_in": "r²SCAN", "starting_structure": "a calculated one from the Open Quantum Materials Database"}, "ground_state": {"method": "r²SCAN", "program": "our DFT code", "energy_above_hull_meV_per_atom": 93, "magnetic_order": "antiferromagnetic"}, "notes_on_the_results": {"notes": ["The remaining notes are on the crystal's structure and ground state.", "Calculated moments can open a gap as narrow as this crystal's in one that is really a metal, as r²SCAN's do in TaSe₂, though a real gap may also be wider."]}, "run_times": {"this_property": ["Our DFT code, r²SCAN single point with Bader charges, 2 runs (8 atoms, 432 k-points, spin-polarised): 57 to 61 s each on 4 vCPUs (AMD EPYC)."]}}